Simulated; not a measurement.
{"formula": "Sr3Nb2O8", "space_group": "R-3m", "property": "quasiparticle band gap", "method": {"name": "G₀W₀ from r²SCAN, without phonons or spin–orbit coupling, but for the values that name the coupling", "program": "dft", "known_error": "In our tests on 47 oxides of early transition metals, G₀W₀ from r²SCAN was nearly always too wide: by 0.3 eV on average against ten band gaps, and by 1.2 against 37 edges of absorption. With Ti, V or Cr that is probably partly because our basis is incomplete."}, "notes": ["For the gap with spin–orbit coupling, each band edge is moved as the coupling moves it in r²SCAN.", "Excitons absorb light below this gap: by some tens of meV in a covalent semiconductor, by up to several tenths of an eV in an oxide, and by 1 to 4 eV where molecular ions or separate groups, such as NO₂⁻ or VO₄³⁻, hold them.", "The DFT code gives the quasiparticle levels, and our own scripts extrapolate them in plane waves and k-points and interpolate them onto a denser mesh of k-points.", "Coordinates of k are in the reciprocal axes of the conventional cell."], "caution": "Some of these results are doubtful; see the notes after them.", "structure": {"cell": {"a": 5.927, "c": 20.098}, "sites": [["Sr", "3a", 0, 0, 0], ["Sr", "6c", 0, 0, 0.1945], ["Nb", "6c", 0, 0, 0.404], ["O", "6c", 0, 0, 0.3131], ["O", "18h", 0.1629, 0.8371, 0.1008]], "relaxed_in": "r²SCAN", "starting_structure": "a calculated one from the Alexandria database"}, "values": {"band_gap_eV": 6.47, "gap_type": "indirect, but nearly direct", "valence_top_at": "zone-boundary point k = (0, 0.5, 1)", "conduction_bottom_at": "Γ", "least_direct_gap_eV": 6.5, "least_direct_gap_at": "Γ", "numerical_error_eV": 0.1, "quasiparticle_weight_at_valence_top": 0.77, "quasiparticle_weight_at_conduction_bottom": 0.85, "gap_between_the_same_states_in_r²SCAN_eV": 4.98, "gap_between_the_same_states_with_bare_exchange_eV": 13.8, "band_gap_with_spin_orbit_eV": 6.47, "least_direct_gap_with_spin_orbit_eV": 6.5}, "ground_state": {"method": "r²SCAN", "program": "dft", "energy_above_hull_meV_per_atom": 62, "band_gap_eV": 4.95, "magnetic_order": "none"}, "notes_on_the_results": {"notes": ["Other k-points, in another valley or along a flat band, lie so near an edge in energy that whether the gap is direct is too close to tell. Taken at face value, the valence band is about as high at a point near k = (0.38, 0, 1.27) as at the zone-boundary point k = (0, 0.5, 1).", "On 32 k-points, with the screening and the empty bands cut off at 100 eV, G₀W₀'s gap is an unconverged 5.88 eV. Extrapolating the mesh, from 16 and 32 points, changes that by −0.01 eV. Extrapolating the basis, by runs with harder PAW files and cutoffs of up to 260 eV on a coarser mesh, and by a remainder that is fitted to higher cutoffs in small cells, changes it by +0.59 eV. The numerical error is about ±0.10 eV, mostly from the basis.", "Spin–orbit coupling changes r²SCAN's gap by under 0.02 eV."]}, "run_times": {"this_property": ["G₀W₀@r²SCAN quasiparticle energies with their ground state, 5 runs (13 atoms): from 15 s (4 k-points, 515 bands, 100 eV screening cutoff) to 66 s (32 k-points, 515 bands, 100 eV screening cutoff) on 4 vCPUs (AMD EPYC), summing to 3.0 min.", "G₀W₀@r²SCAN quasiparticle energies with their ground state (13 atoms, 4 k-points, 1,992 bands, 260 eV screening cutoff): 18 s on 16 vCPUs (AMD EPYC).", "r²SCAN single point with band energies, 2 runs (13 atoms, 4×4×4 k-mesh): 5 s (bands at 4 k-points) and 10 s (bands at 2 k-points) on 4 vCPUs.", "r²SCAN+SOC single point with band energies (13 atoms, 4×4×4 k-mesh, with a search for the band edges over many further k-points): 45 s on 4 vCPUs (AMD EPYC).", "Together these used 21 vCPU-minutes."]}}